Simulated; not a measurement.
{"formula": "TaFe5Al4", "space_group": "P4/mmm", "property": "Bader charges", "method": {"name": "r²SCAN, with Bader's analysis of the density", "program": "our DFT code", "known_error": "In our tests on over 100 crystals, our DFT code's and VASP's mean charges of an element differed by 0.01 e in the median, and by about 0.3 e at most, in perchlorates, where our DFT code's match a calculation with all the electrons."}, "notes": ["Sites are numbered by element in the order of the structure's list, and are given only where an element's atoms differ by 0.05 e or more.", "A Bader charge is not an oxidation state: in a salt it's usually smaller, and in an alloy it also counts how the atoms share the space.", "Our own script averages the atoms' charges, and gives any maximum of the density on a bond between two like atoms of a non-metal or metalloid to those atoms.", "Electrons between the atoms, as in an electride, count as an atom's unless the density has a maximum there.", "The values leave out spin–orbit coupling.", "The remaining notes are on the crystal's structure and ground state.", "r²SCAN puts the magnetic metals Cr, Fe and Co too low in energy beside many of their compounds, so one that has been made can seem unstable, most of all where that element is among its competing phases.", "r²SCAN can give a metal moments that are too large, or that the real one lacks, and can choose the wrong order."], "caution": "The crystal's structure or ground state is in some doubt; see the notes after the results.", "structure": {"cell": {"a": 3.031, "c": 13.894}, "sites": [["Ta", "1a", 0, 0, 0], ["Fe", "1d", 0.5, 0.5, 0.5], ["Fe", "2h", 0.5, 0.5, 0.107], ["Fe", "2h", 0.5, 0.5, 0.3105], ["Al", "2g", 0, 0, 0.2068], ["Al", "2g", 0, 0, 0.4032]], "relaxed_in": "r²SCAN", "starting_structure": "a calculated one from the Alexandria database"}, "values": {"mean_charges_e": {"Ta": 0.92, "Fe": -1.38, "Al": 1.5}, "charges_of_unlike_sites_e": {"Fe1": -1.48, "Fe2": -1.18, "Fe3": -1.54, "Al1": 1.4, "Al2": 1.6}, "mean_basin_volumes_Å3": {"Ta": 13.9, "Fe": 16.9, "Al": 7.3}}, "ground_state": {"method": "r²SCAN", "program": "our DFT code", "energy_above_hull_meV_per_atom": 89, "magnetic_order": "antiferromagnetic"}, "notes_on_the_results": {"notes": ["The remaining notes are on the crystal's structure and ground state.", "In its magnetic order, a distortion strains the crystal by up to 1.7%, which is averaged out in the structure that is given."]}, "run_times": {"this_property": ["Our DFT code, r²SCAN single point with Bader charges (20 atoms, 384 k-points, spin-polarised): 1.7 min on 16 vCPUs (Intel Xeon)."]}}